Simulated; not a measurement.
{"formula": "YZn3", "space_group": "Cmcm", "property": "relaxed structure and formation energy", "method": {"name": "r²SCAN", "program": "dft", "known_error": "On alloys and other crystals with few anions or none in our tests, it missed measured formation enthalpies by 0.05 eV per atom and volumes by 1.5% on average. Its competing phases and elements may have used any of our builds. Put on one zero, their energies agreed within 0.13 meV per atom in nine of ten, but about one magnetic run in fifty ended in another state."}, "notes": ["A learned potential took the relaxation's first steps, and DFT finished it. No distortion of lower symmetry was looked for, except any that an order of spins or orbitals brings, so the crystal may be unstable against one.", "The hull is built from a list of measured and predicted phases of these elements, in the same method. Most of those were relaxed by a learned potential and then loosely by DFT, which in a few left the potential's cell as it was.", "In our tests the cohesive energies of 22 transition metals missed by 0.4 eV per atom on average, and a compound carries its elements' errors in proportion.", "The states at the Fermi level are averaged over about 0.1 eV.", "A label such as Zn1 counts that element's sites, in the structure's order.", "The formation energy is relative to hcp Y (ferromagnetic in r²SCAN, unlike the real metal; the moments lower that metal by about 40 meV per Y atom) and hcp Zn."], "structure": {"cell": {"a": 6.488, "b": 10.496, "c": 4.318}, "sites": [["Y", "4c", 0, 0.152, 0.25], ["Zn", "4c", 0, 0.6536, 0.25], ["Zn", "8g", 0.2041, 0.4206, 0.25]], "relaxed_in": "r²SCAN", "before_relaxation": {"source": "a calculated one from the Open Quantum Materials Database", "space_group": "Cmcm", "cell": {"a": 6.476, "b": 10.438, "c": 4.394}, "sites": [["Y", "4c", 0, 0.1491, 0.25], ["Zn", "4c", 0, 0.6599, 0.25], ["Zn", "8g", 0.2073, 0.4166, 0.25]]}}, "values": {"formation_energy_eV_per_atom": -0.352, "energy_above_hull_meV_per_atom": 54, "cohesive_energy_eV_per_atom": 2.49, "band_gap_eV": 0.0, "states_at_fermi_level_per_eV_per_atom": 0.43, "unenhanced_sommerfeld_coefficient_mJ_per_K2_per_mol_of_atoms": 1.02, "density_g_per_cm3": 6.44, "volume_Å3_per_atom": 18.38, "magnetic_order": "none", "dimensions_of_bonding": 3, "is_polar": false, "nearest_neighbours_Å": {"Zn–Zn": 2.65, "Y–Zn": 2.97}, "neighbours": {"Y": "12 Zn at 2.97 to 3.24 Å [distorted anticuboctahedron]", "Zn1": "6 Zn (4 at 2.65 and 2 at 2.78 Å) and 4 Y (2 at 2.97 and 2 at 3.24 Å)", "Zn2": "6 Zn (3 at 2.65, 2 at 2.73 and 1 at 2.78 Å) and 4 Y (2 at 2.99, 1 at 3.10 and 1 at 3.11 Å)"}, "shortest_distances_of_other_pairs_Å": {"Y–Y": 3.85}, "lowest_mixture_of_other_formulas": [{"formula": "Y3Zn11", "space_group": "Immm", "share_of_atoms": 0.7, "formation_energy_eV_per_atom": -0.381, "structure_is_from": "the Materials Project"}, {"formula": "YZn2", "space_group": "Imma", "share_of_atoms": 0.3, "formation_energy_eV_per_atom": -0.453, "structure_is_by_analogy": true}], "energy_above_that_mixture_meV_per_atom": 50}, "measured": ["Measured on YZn3 (Pnma): formation enthalpy -0.41 eV per atom (give or take 0.02, extrapolated from higher temperatures, at 298 K, from the vapour pressure of zinc).", "Measured on YZn3 (Pnma): formation enthalpy -160 kJ/mol (give or take 0.02, extrapolated from higher temperatures, at 298 K, from the vapour pressure of zinc).", "Measured on YZn3 (Pnma): formation enthalpy -158.2 kJ/mol (powder, 298 K, zinc vapour pressure by dew point).", "Measured on YZn3 (Pnma): volume 18.62 Å³/atom (diffraction)."], "notes_on_the_results": {"notes": ["The crystal lies 54 meV per atom above another structure of this formula, a measured one (COD 2106397) in space group Pnma. That structure has a formation energy of −0.407 eV per atom and 18.0 Å³ per atom, and is listed with 16 atoms in its primitive cell. On its own mesh of k-points, that structure's gap is zero in r²SCAN.", "No lower state came from starting with parallel or opposed spins."]}, "run_times": {"relaxation_and_ground_state": ["The learned potential PET-MAD, first guess at the structure, which DFT may not use (8 atoms): 15 s on 4 vCPUs (Intel Xeon).", "r²SCAN single point, 9 runs (8 atoms): from 8 s (252 k-points, light settings) to 54 s (252 k-points, spin-polarised, light settings) on 4 vCPUs (Intel Xeon), summing to 3.2 min.", "r²SCAN single point, 4 runs (16 atoms, spin-polarised, light settings): from 7 s (128 k-points) to 11 s (120 k-points) on 16 vCPUs, summing to 37 s.", "r²SCAN relaxation (8 atoms, 288 k-points, 5 steps): 12 s on 16 vCPUs (Intel Xeon).", "r²SCAN single point with band energies (8 atoms, 300 k-points, bands at 249 k-points): 15 s on 16 vCPUs (Intel Xeon).", "Together these used 31 vCPU-minutes."]}}